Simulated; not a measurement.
{"formula": "Ba4Te3F2", "space_group": "C2/m", "property": "band gap", "method": {"name": "HSE06, without phonons or spin–orbit coupling, but for the values that name the coupling", "program": "dft", "known_error": "In our tests on 150 semiconductors to which it gave 1 to 4 eV, HSE06 missed the measured gap by 0.3 eV on average, and was up to about 1 eV too narrow in ionic ones."}, "notes": ["The change that spin–orbit coupling makes to the gap is from HSE06 made self-consistent with it.", "In our tests on 16 gaps under 4 eV, HSE06 with the coupling was 0.2 eV narrower than measured on average, and it can be 1 eV narrower in an ionic crystal.", "Coordinates of k are in the reciprocal axes of the conventional cell."], "values": {"band_gap_eV": 2.43, "gap_type": "indirect", "valence_top_at": "Γ", "conduction_bottom_at": "zone-boundary point k = (1, 0, 0)", "least_direct_gap_eV": 2.56, "least_direct_gap_at": "zone-boundary point k = (1, 0, 0)", "band_gap_with_spin_orbit_eV": 2.25, "least_direct_gap_with_spin_orbit_eV": 2.41}, "structure": {"cell": {"a": 15.127, "b": 4.672, "c": 10.061, "beta": 121.83}, "sites": [["Ba", "4i", 0.1046, 0, 0.4085], ["Ba", "4i", 0.3155, 0, 0.8904], ["Te", "2a", 0, 0, 0], ["Te", "4i", 0.3791, 0, 0.2849], ["F", "4i", 0.3092, 0, 0.6217]], "relaxed_in": "r²SCAN+rVV10", "starting_structure": "a calculated one from the Alexandria database"}, "ground_state": {"method": "r²SCAN+rVV10", "program": "dft", "energy_above_hull_meV_per_atom": 80, "band_gap_eV": 2.02, "band_gap_with_spin_orbit_eV": 1.87, "magnetic_order": "none"}, "run_times": {"this_property": ["HSE06 single point with band energies (9 atoms, 36 k-points, bands at 7 k-points): 17 s on 16 vCPUs (AMD EPYC).", "HSE06 single point (9 atoms, 16 k-points): 8 s on 16 vCPUs (AMD EPYC).", "HSE06+SOC single point (9 atoms, 16 k-points): 41 s on 16 vCPUs (AMD EPYC).", "Together these used 18 vCPU-minutes."]}}